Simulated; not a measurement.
{"formula": "MgFeB14", "space_group": "Imma", "property": "magnetic ordering temperature, exchange couplings and magnons", "method": {"name": "r²SCAN linear response, with a classical Monte Carlo", "program": "The DFT code and UppASD 6.0.2"}, "notes": ["These values belong to the calculated collinear order, which may well not be the real one, and another order would have others.", "The spins are turned slightly, with all the electrons free to relax, and the energy is mapped on E = −Σ J e·e over pairs of unit vectors, so a positive J favours parallel spins.", "The model leaves out anisotropy, which can hold a collinear order against a small gain.", "The Curie–Weiss temperature is much rougher than an ordering temperature, and can have the wrong sign where couplings compete.", "A coupling's neighbours are the number of such pairs that an atom of its first site has, on average.", "With the same couplings, quantum spins S would have mean-field and Curie–Weiss temperatures (S + 1)/S times as large as these classical ones.", "The remaining notes are on the crystal's structure and ground state.", "r²SCAN puts the magnetic metals Cr, Fe and Co too low in energy beside many of their compounds, so one that has been made can seem unstable, most of all where that element is among its competing phases.", "A non-collinear magnetic order, of which none was calculated, may be lower.", "In an intermetallic compound, boride, carbide or silicide of a transition metal, the gap in r²SCAN can be too wide as well as too narrow.", "r²SCAN can choose the wrong magnetic order, or give one to a crystal that really has none."], "caution": "Some of these results are doubtful; see the notes after them.", "values": {"neel_temperature_K": null, "mean_field_temperature_K": null, "curie_weiss_temperature_K": -385, "model_keeps_the_order": false, "magnon_bandwidth_meV": null, "mean_spins_with_what_they_induce_μB": {"Fe": 3.51}, "chief_couplings": [{"pair": "Fe–Fe", "distance_Å": 2.95, "neighbours": 2, "spins": "opposed", "J_meV": -1.2}, {"pair": "Fe–Fe", "distance_Å": 5.9, "neighbours": 2, "spins": "parallel", "J_meV": 1.2}, {"pair": "Fe–Fe", "distance_Å": 6.57, "neighbours": 4, "spins": "parallel", "J_meV": -8.5}, {"pair": "Fe–Fe", "distance_Å": 7.2, "neighbours": 4, "spins": "opposed", "J_meV": -8.5}, {"pair": "Fe–Fe", "distance_Å": 7.2, "neighbours": 4, "spins": "opposed", "J_meV": -3.8}, {"pair": "Fe–Fe", "distance_Å": 8.83, "neighbours": 8, "spins": "parallel", "J_meV": -1.9}, {"pair": "Fe–Fe", "distance_Å": 8.85, "neighbours": 2, "spins": "opposed", "J_meV": -0.5}, {"pair": "Fe–Fe", "distance_Å": 10.04, "neighbours": 2, "spins": "parallel", "J_meV": -0.6}, {"pair": "Fe–Fe", "distance_Å": 10.04, "neighbours": 2, "spins": "parallel", "J_meV": 0.0}]}, "structure": {"cell": {"a": 5.897, "b": 10.314, "c": 8.129}, "sites": [["Mg", "4e", 0, 0.25, 0.6406], ["Fe", "4c", 0.25, 0.25, 0.25], ["B", "8h", 0, 0.0871, 0.172], ["B", "8h", 0, 0.1448, 0.3804], ["B", "8h", 0, 0.1668, 0.9688], ["B", "16j", 0.1575, 0.0623, 0.8363], ["B", "16j", 0.2466, 0.0804, 0.0446]], "relaxed_in": "r²SCAN", "starting_structure": "a calculated one from the Alexandria database"}, "ground_state": {"method": "r²SCAN", "program": "dft", "energy_above_hull_meV_per_atom": 40, "magnetic_order": "antiferromagnetic"}, "notes_on_the_results": {"notes": ["With all its spins parallel, the crystal lies 141 meV per spin above this order in r²SCAN, which is far more than in the model. So its spins don't follow the model, and none of these values can be relied on.", "In this calculation it is an insulator, with a gap of 0.43 eV. That is judged on a k-mesh, between whose points so narrow a gap may close.", "All of one atom's couplings add up to: Fe +8.11 meV. In such a sum each counts as positive where it favours this order. The model fades them out between 7 and 14 Å, and each sum is of the faded ones, though the chief couplings are given whole. In the model, parallel spins lie 54 meV per spin above this order, with the structure held.", "Cooled in UppASD, the model ends in another collinear order, 43 meV per spin below this order. That gain is 91.4% of the cooled state's energy. In that state the Fe–Fe pairs at 6.57 Å that are parallel in this order have a mean cosine of −1.00, and the Fe–Fe pairs at 8.83 Å that are parallel in this order have a mean cosine of −1.00.", "In a classical Monte Carlo (UppASD) the cooled state orders at 310 K, against 363 K in mean field. Since that state isn't the collinear order that was calculated, neither of its temperatures is given as a value. Couplings from small turns may not hold so far from the calculated order, so they suggest only that turning some spins would lower it.", "The response is on a k-mesh of 64 points, with a smearing of 0.05 eV.", "For Cr, Mn, Fe and Ni, r²SCAN's couplings are usually too strong (judging by Alaei et al., arXiv:2504.15764). Classical spins order too low, which partly hides that in the temperature."]}, "run_times": {"this_property": ["r²SCAN single point (64 atoms, 36 k-points, spin-polarised, light settings): 13 s on 16 vCPUs (Intel Xeon).", "r²SCAN single point with exchange couplings (64 atoms, 64 k-points, spin-polarised): 36 min on 16 vCPUs (Intel Xeon).", "UppASD, classical Heisenberg Monte Carlo temperature scan with the model's ground state (4 spins and 192 couplings per cell, supercells of some thousands of spins): 2.3 min on 2 vCPUs (AMD EPYC).", "Together these used 9.8 vCPU-hours."]}}